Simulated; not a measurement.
{"fragment": "cyclo[CH2CH2CH2CH2CH2]", "formula": "C5H10", "face": "Rh(100)", "about": "Part of a network of reactions for the thermal atomic layer deposition of Rh on itself. The slab was cut from the crystal at rev-vdW-DF2's lattice (a = 3.811 Å), and is 7.6 Å thick, with its lowest 60% of atoms held. In rev-vdW-DF2 its surface energy is 14% above that of the lowest face that was tried, (111). In rev-vdW-DF2's tests of this slab with Cl, CO and an adatom, a finer k-mesh than the energies' moved an energy of adsorption by up to 0.01 eV (0.6%), a wider cell (where the site was the same) by 0.007 eV (0.4%), and more held layers by 0.02 eV (1.1%), where the percentages are of those energies' mean size.", "method": "Plane-wave PAW DFT. rev-vdW-DF2 made the structures and vibrations, from starts that learned potentials proposed, and r²SCAN+rVV10, optB88-vdW and RPBE are single points on those structures. optB88-vdW is close kin to rev-vdW-DF2, so their agreement shows little, and RPBE has no dispersion, so it binds large fragments too weakly. A star marks what is adsorbed. Each fragment is alone in its cell on a clean face, where a film that grows is crowded and rough. Energies are electronic, with no zero-point energy unless they say so. The slab is Rh80, with its lowest 48 atoms held, in a cell of 1.16 nm² by 25 Å, with a dipole correction. Its k-mesh is 2×2 shifted for structures and 3×3 for energies, which are extrapolated from a Gaussian smearing of 0.2 eV. Each energy had a search for lower electronic states. rev-vdW-DF2's also tested for a magnet, and the other methods have spin only where it found one. Free molecules and solids were relaxed in rev-vdW-DF2 too, in cells and meshes of their own, and each method has one cutoff for them and the slab. Atoms count as bonded within 1.22 times the sum of their covalent radii plus 0.1 Å, and hollows of different stacking aren't told apart. Wavenumbers are with the slab held still, so by the reduced mass the stretch of a bond to one of its atoms is too low, by up to about half where that atom is much the lighter.", "search": "The learned potential PET-MAD relaxed 112 starts, which were made by docking it at random sites. It then tried 96 changes to the lowest. Another learned potential relaxed 144 more starts. DFT relaxed 4 of the proposed structures.", "known_errors": ["Against 9 binding energies of H, O and small molecules on Ru, Rh and Ir, derived from measurements, the mean absolute error was 0.33 eV (29% of the mean size) in rev-vdW-DF2, 0.49 (43%) in r²SCAN+rVV10, 0.33 (29%) in optB88-vdW and 0.29 (25%) in RPBE. In rev-vdW-DF2, all of them were too strong. RPBE's error is mostly that of NH₃ and two alkanes, which it binds too weakly or not at all. In rev-vdW-DF2, 7 differences between them of over 0.2 eV (0.61 on average) were 25% off, and 100% had the right sign. So rev-vdW-DF2 missed our pass mark (0.2 eV and 25%, with differences under 50% off and 85% right in sign). Trends between faces are barely tested. No measured case had a halogen, a precursor or a large ligand, or was on Mo or a compound.", "A random 75 early fragments were searched again, about three times as hard and from another seed. In rev-vdW-DF2 that found a state over 0.1 eV lower (3% of a mean formation energy) in 6 of them, by at most 0.8 eV. The larger ones among them had had about 50 to 65 starts on PET-MAD, where later ones have 112."], "adsorption_energy_eV": {"reaction": "cyclo[CH2CH2CH2CH2CH2](g) → cyclo[CH2CH2CH2CH2CH2]*", "rev-vdW-DF2": -0.66, "r²SCAN+rVV10": -0.84, "optB88-vdW": -0.75, "RPBE": 0.3, "range": "1.14 eV, 179% of their mean size (0.18 eV without RPBE)", "signs": "differ, but only by RPBE's"}, "formation_energy_eV": {"reaction": "5 CH4(g) → cyclo[CH2CH2CH2CH2CH2]* + 5 H2(g)", "rev-vdW-DF2": 2.79, "r²SCAN+rVV10": 3.08, "optB88-vdW": 2.73, "RPBE": 4.41, "range": "1.68 eV, 52% of their mean size (0.35 eV without RPBE)", "signs": "agree"}, "desorption": {"about": "Whole, by detailed balance with an ideal gas, assuming that every collision sticks with no barrier, on 15 sites a nm². It may react sooner. The adsorbate's atoms vibrate harmonically on a rigid slab, with imaginary modes and those under 50 cm⁻¹ raised to that, which understates the entropy of what is loosely bound.", "°C": [200, 300, 400], "rev-vdW-DF2_zero_point_change_on_adsorbing_eV": -0.08, "free_energy_of_adsorption_at_10_Pa_eV": {"rev-vdW-DF2": [0.47, 0.72, 0.96], "r²SCAN+rVV10": [0.3, 0.54, 0.78], "optB88-vdW": [0.39, 0.63, 0.87]}, "log10_rate_constant_per_s": {"rev-vdW-DF2": [9.0, 10.2, 11.1], "r²SCAN+rVV10": [7.1, 8.7, 9.7], "optB88-vdW": [8.1, 9.5, 10.4], "range": [1.9, 1.5, 1.4]}, "unbound_at_this_structure_or_too_weakly_bound_for_a_rate_in": ["RPBE"]}, "in_rev-vdW-DF2": {"bonded": "no bond to the slab", "bonds_to_the_slab_Å": "none, and the nearest contact is 2.14 Å", "own_bonds_Å": {"C1–C4": 1.55, "C4–C7": 1.54, "C7–C10": 1.53, "C1–C13": 1.54, "C10–C13": 1.53}, "bader_charge_e": 0.03, "bader_charges_e": {"C1": 0.03, "C4": 0.03, "C7": 0.03, "C10": 0.04, "C13": 0.03}, "work_function_eV": {"clean": 5.37, "with_it": 4.75}, "largest_move_of_a_slab_atom_Å": 0.02, "wavenumbers_cm-1": "35 48 68 99 108 111 131 276 531 596 717 773 833 871 887 895 913 942 1015 1028 1126 1136 1150 1168 1205 1225 1235 1261 1290 1293 1363 1372 1396 1409 1433 2585 2600 2743 2755 2923 2960 2976 2985 2995 2999", "structure_Å": "C1 0.00 0.00 3.22; H2 0.41 -0.55 2.34; H3 0.40 -0.52 4.11; C4 -1.55 0.01 3.23; H5 -1.95 -0.51 4.12; H6 -1.97 -0.54 2.35; C7 -1.97 1.49 3.22; H8 -2.92 1.69 3.72; H9 -2.12 1.83 2.15; C10 -0.76 2.24 3.79; H11 -0.76 2.16 4.89; H12 -0.76 3.31 3.54; C13 0.43 1.48 3.21; H14 0.58 1.82 2.15; H15 1.38 1.67 3.72"}, "run_times": ["a search for a fragment's poses with the learned potential PET-MAD (95 atoms): 1,033 s on 16 vCPUs (Intel Xeon).", "relaxations with a learned potential, and not DFT (95 atoms): 36 s on one shared H100.", "rev-vdW-DF2 relaxation of a slab, 5 runs (80 to 95 atoms): 67 to 1,079 s each on 16 vCPUs (AMD EPYC, Intel Xeon).", "rev-vdW-DF2 single point on a slab, with a search for lower electronic states, 3 runs (80 to 95 atoms): 36 to 509 s each on 16 vCPUs (AMD EPYC).", "r²SCAN+rVV10 single point on a slab, with a search for lower electronic states, 2 runs (80 to 95 atoms): 157 to 419 s each on 16 vCPUs (AMD EPYC, Intel Xeon).", "optB88-vdW single point on a slab, with a search for lower electronic states, 2 runs (80 to 95 atoms): 129 to 167 s each on 16 vCPUs (Intel Xeon).", "RPBE single point on a slab, with a search for lower electronic states, 2 runs (80 to 95 atoms): 78 to 153 s each on 16 vCPUs (AMD EPYC, Intel Xeon).", "rev-vdW-DF2 force constants of an adsorbate by finite differences in the DFT code, 3 runs (95 atoms): 936 to 2,246 s each on 16 vCPUs (AMD EPYC, Intel Xeon)."]}